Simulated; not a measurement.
{"formula": "HfZr2Bi", "space_group": "I-4", "property": "orbital make-up of the electronic states", "method": {"name": "r²SCAN, with Löwdin's projections of the states", "program": "our DFT code", "known_error": "In our tests on 61 crystals, our DFT code and VASP agreed within 0.05 eV on a centre and 1 point on a share nine times in ten, but another choice of orbitals often changes a share by 10 to 60% of itself, and typically moves a centre by 0.1 eV, or by 0.3 for an early metal's d and 0.7 for a metal's p."}, "notes": ["Our DFT code projects the states on free atoms' orbitals, made orthogonal by Löwdin's method, and our own script averages over energy, so counts and shares are approximate.", "A shell's centre is the mean energy of the middle 80% of its filled states, over all its element's atoms, and its marks are the means around their 10% and 90% points. Its count includes its share of the bonds, so a formally empty shell has one too.", "Energies are from the Fermi level, and states are counted down to −17 eV. A shell may have gaps between its marks, so its centre is a mean and needn't be a level. Weight in a distant band can pull a mark far out, and the centre too.", "Densities of states are of both spins, and are converged to about 5%, except beside narrow peaks and in dips. Those at the Fermi level are averaged over about 0.1 eV, so beside a steep edge they take in its tail.", "The rest of the states lies in shells that aren't named, such as most elements' outer s, or in no orbital, as between the atoms. Most metals' empty p shells aren't projected on, so their neighbours' counts and shares take in part of that weight.", "These states are calculated without spin–orbit coupling, which would split Bi 6p and Hf 5d."], "values": {"filled_shells": {"Hf 5d": {"electrons_per_atom": 3.0, "centre_eV": -1.49, "lower_mark_eV": -4.6, "upper_mark_eV": -0.3}, "Zr 4d": {"electrons_per_atom": 3.1, "centre_eV": -1.45, "lower_mark_eV": -4.1, "upper_mark_eV": -0.4}, "Bi 6s": {"electrons_per_atom": 1.5, "centre_eV": -11.95, "lower_mark_eV": -12.4, "upper_mark_eV": -10.1}, "Bi 6p": {"electrons_per_atom": 3.6, "centre_eV": -3.73, "lower_mark_eV": -5.2, "upper_mark_eV": -1.9}}, "states_at_the_fermi_level_per_eV_per_atom": 0.55, "mean_states_per_eV_per_atom_in_ranges_from_the_fermi_level": {"−1.5 to 0 eV": 1.16, "−0.3 to 0 eV": 0.61, "0 to 0.3 eV": 0.63, "0 to 1.5 eV": 0.76}, "shares_at_the_fermi_level_percent": {"Zr 4d": 55, "Hf 5d": 32, "Bi 6p": 3, "the rest": 8}, "states_at_the_fermi_level_per_eV_per_atom_of_its_element": {"Hf 5d": 0.72, "Zr 4d": 0.61, "Bi 6s": 0.01, "Bi 6p": 0.075}}, "structure": {"cell": {"a": 11.449, "c": 5.813}, "sites": [["Hf", "8g", 0.1845, 0.2141, 0.2309], ["Zr", "8g", 0.0256, 0.6459, 0.9738], ["Zr", "8g", 0.0799, 0.1058, 0.7983], ["Bi", "8g", 0.0346, 0.7111, 0.4719]], "relaxed_in": "r²SCAN", "starting_structure": "a calculated one from the Alexandria database"}, "ground_state": {"method": "r²SCAN", "program": "our DFT code", "energy_above_hull_meV_per_atom": 41, "magnetic_order": "none"}, "notes_on_the_results": {"notes": ["Within 1.5 eV of the Fermi level the density of states, per eV and atom and averaged over about 0.1 eV, is highest (1.70) at −0.90 eV. It stays above half of that from −1.43 to −0.33 eV. Within 1.5 eV of the Fermi level it is lowest (0.55) at −0.05 eV."]}, "run_times": {"this_property": ["Our DFT code, r²SCAN single point with density of states (16 atoms, 7×7×7 k-mesh, 13×13×13 k-mesh for the density of states): 9.6 min on 16 vCPUs (Intel Xeon)."]}}